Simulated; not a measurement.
{"formula": "Ac3Si2S8I", "space_group": "C2/c", "property": "point defect", "of": {"defect": "Ac vacancy", "site": ["Ac", "8f", 0.1953, 0.3831, 0.6782]}, "method": {"name": "DD-RSH-CAM supercell at one k-point, with the atoms held where r²SCAN+rVV10 left them after a search in PBEsol, and corrected for its size", "program": "VASP 6.6.1, with our DFT code for the band gap and the permittivities, and pydefect 0.10.1 for the correction", "known_error": "This sort of defect wasn't checked systematically, but donors' levels deeper than 0.1 eV were 0.4 eV from measured ones on average, and anion vacancies' 0.2 eV."}, "notes": ["Charges from +3 to −3 were calculated, in a supercell of 84 atoms whose images lie 11.1 Å apart. There, at one mean-value k-point, away from Γ, VASP relaxed 76 defect structures with PBEsol, and then, with r²SCAN+rVV10, the best at each charge that the defect held. A relaxation stops, often at its first step in the second functional, once it is predicted to gain under 4 meV more in the first or 8 meV in the second, and that gain is counted. One that runs out of steps may have up to 50 meV left. The size correction (after Kumagai and Oba) uses a static permittivity of 10.8 to 12.1 by axis. Of two sites it is on the one that is lowest at a charge of −3, by 0.37 eV in PBEsol. Its other charges were started only there, and on another site its levels may differ.", "VASP then ran DD-RSH-CAM on six of the defect's structures and on the perfect cell, with the atoms held. Those are the states that were stable in r²SCAN or might become so, and the hybrid hasn't tested any other charge. The valence-band top is the perfect cell's highest level, moved by r²SCAN's step from its k-point to the true top, and the gap of 4.6 eV is DD-RSH-CAM's by our DFT code. These values leave out spin–orbit coupling, which narrows the ground state's gap by 0.08 eV. DD-RSH-CAM's share of exact exchange falls from 100% at short range to 20% at long range, which is the inverse of the crystal's electronic permittivity, and is half way between at 0.4 Å.", "At a charge of −1 or above, the vacancy's holes can bond the anions around it in many ways. So further starting structures brought those anions together, or moved one towards the empty site. The most promising new structures, if any, were also relaxed in r²SCAN+rVV10, and count where it finds them clearly lower. A still lower one isn't ruled out.", "Each charge's spin was chosen at a k-point that splits degenerate levels, and in PBEsol unless another came close there, so a higher one may be the true one. Only the nearest neighbours are listed, so longer bonds may be left out.", "The remaining notes are on the crystal's structure and ground state.", "The gap in r²SCAN+rVV10 is typically 20 to 30% too narrow, by our tests."], "caution": "Some of these results are doubtful; see the notes after them.", "values": {"host_band_gap_eV": 4.61, "stable_charges": null, "transition_levels": [{"charges": "+3/+1", "above_valence_band_eV": null, "below_conduction_band_eV": null}, {"charges": "+1/-1", "above_valence_band_eV": null, "below_conduction_band_eV": null}, {"charges": "-1/-3", "above_valence_band_eV": 1.93, "below_conduction_band_eV": 2.68}]}, "structure": {"cell": {"a": 16.533, "b": 8.113, "c": 11.149, "beta": 98.15}, "sites": [["Ac", "4e", 0, 0.0891, 0.25], ["Ac", "8f", 0.1953, 0.3831, 0.6782], ["Si", "8f", 0.1599, 0.0374, 0.0304], ["S", "8f", 0.0702, 0.1467, 0.5416], ["S", "8f", 0.1457, 0.2379, 0.1461], ["S", "8f", 0.1515, 0.1042, 0.8459], ["S", "8f", 0.2223, 0.4313, 0.4146], ["I", "4e", 0, 0.5155, 0.25]], "relaxed_in": "r²SCAN+rVV10", "starting_structure": "a guess, made by putting other elements into another crystal's structure, and relaxing or resizing it with learned potentials"}, "ground_state": {"method": "r²SCAN+rVV10", "program": "our DFT code", "energy_above_hull_meV_per_atom": 0, "magnetic_order": "none"}, "notes_on_the_results": {"notes": ["The study in r²SCAN has these doubts. At a charge of +3, but for the move of the valence-band top to HSE06's, holes are bound hardly more deeply than in the perfect crystal, if at all, and may lie on the host. So that charge isn't counted. By this method a hole also traps itself in the perfect crystal, by 0.39 eV, so no more than the rest of its depth binds it to the defect. Whether a charge more positive than +1 is stable isn't known, since that turns on an energy that this method can't give. The hybrid ran only on its structures, so a level beside a charge of +3 isn't settled here either.", "As the Fermi level rises through the gap, the defect's charge seems to go from +3 to +1, then −1, then −3. (+3/+1) isn't settled: at a charge of +2, a further electron may well be held like the one before it, but this method can't show by how much. Whatever that state's energy, the charges +3 and +1 cross 0.25 eV above the valence-band top and 4.36 eV below the conduction-band bottom. The charge of +1 may not be stable at all, since the state at a charge of +2 may lie lower. (+1/−1) isn't settled: at a charge of 0, its hole might trap itself in so polar a crystal, and no distortion that would trap it was calculated. Whatever that state's energy, the charges +1 and −1 cross 1.44 eV above the valence-band top and 3.18 eV below the conduction-band bottom, so the acceptor level is at least that deep. The charge of +1 may not be stable at all, since the state at a charge of 0 may lie lower. (−1/−3) lies 1.93 eV above the valence-band top and 2.68 eV below the conduction-band bottom. It takes more than one electron at once (negative U), and there the charge −2 lies 0.20 eV higher.", "Counting from the valence-band top, the study from r²SCAN+rVV10's energies, in HSE06's gap of 4.0 eV, has (+3/+1) unsettled at 0.06 eV; (+1/−1) unsettled at 0.99 eV; (−1/−2) unsettled at 1.28 eV; (−2/−3) at 1.67 eV. That puts (−2/−3) 2.34 eV below HSE06's conduction-band bottom. That study's energy at a charge of −2 isn't plain r²SCAN's, whose self-interaction tends to spread a carrier. The trapped hole's energy is taken from its orbital, as calculated in the same structure without that carrier. Not all of that study's levels are settled.", "At a charge of −3, its 8 nearest S (at first 3.01 to 3.20 Å away) move by up to 0.4 Å outwards and 0.1 Å inwards, and its nearest I (at first 3.53 Å away) moves about 0.1 Å outwards. At a charge of −1, its 8 nearest S (at first 3.01 to 3.20 Å away) move by up to 0.5 Å outwards and 0.2 Å inwards, and its nearest I (at first 3.53 Å away) moves about 0.1 Å outwards, and two S have formed a bond of 2.12 Å. At a charge of +1, one S atom nearby moves 1.2 Å towards the site, and then has 1 S at 2.11 Å and 1 Si at 2.30 Å, while one other S atom moves 0.7 Å towards the site, and 4 atoms have between them formed 2 S–S bonds of 2.11 Å. At a charge of +3, with two unpaired electrons and 81% of the atoms' spin on four S, one I atom nearby moves 1.8 Å, and then has 1 S at 2.41 Å, and 4 atoms have between them formed 1 S–S bond of 2.11 Å and 1 I–S bond of 2.41 Å.", "With self-interaction taken out, the study in r²SCAN traps a hole 1.67 eV from the valence-band top, at a charge of −2. Methods can differ by half an eV or more on such a carrier, even on one structure.", "In r²SCAN another spin lay about as low at a charge of +3. The hybrid wasn't run with that spin, so such a charge may be more stable than it seems here."]}, "run_times": {"this_property": ["Our DFT code, r²SCAN DFPT permittivity and Born charges with their ground state (28 atoms, 18 k-points, 144-point k-mesh for the field's response in a reduced basis): 18 min on 16 vCPUs (Intel Xeon).", "Our DFT code, RPA@r²SCAN dielectric matrix at one q-point with its ground state (28 atoms, 1 k-point, 3,088 empty bands, 100 eV screening cutoff): 2.5 min on 16 vCPUs (Intel Xeon).", "Our DFT code, DD-RSH-CAM single point (28 atoms, 9 k-points): 3.2 min on 32 vCPUs (Intel Xeon).", "Our DFT code, DD-RSH-CAM's screened stand-in single point with band energies (28 atoms, 9 k-points, bands at 1 k-point): 3.5 min on 32 vCPUs (Intel Xeon).", "Our DFT code, r²SCAN single point (28 atoms, 18 k-points): 1.7 min on 4 vCPUs (Intel Xeon).", "Our DFT code, r²SCAN single point (28 atoms, 64 k-points): 20 s on 16 vCPUs (AMD EPYC).", "Our DFT code, r²SCAN single point with band energies, 4 runs (28 atoms): from 19 s (18 k-points, bands at 24 k-points) to 1.9 min (18 k-points, bands at 50 k-points) on 16 vCPUs, summing to 3.4 min.", "Our DFT code, HSE06 single point with band energies (28 atoms, 9 k-points, bands at 1 k-point): 5.7 min on 32 vCPUs (Intel Xeon).", "Our DFT code, r²SCAN DFPT Γ-point phonons, permittivity and Born charges with their ground state (28 atoms, 18 k-points, 144-point k-mesh for the field's response in a reduced basis): 85 min on 16 vCPUs (Intel Xeon).", "pydefect, finite-size charge corrections, 98 runs: 2 to 9 s each on 4 vCPUs, summing to 4.2 min.", "Its runs, timed or not, include those on the perfect crystal, and the semilocal search for the defect's structures."]}}